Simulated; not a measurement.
{"formula": "Sr3Co2RhO9", "space_group": "C2", "property": "relaxed structure and formation energy", "method": {"name": "r²SCAN+U (U = 2.3 eV on Co)", "program": "dft", "known_error": "On oxides and halides with a U in our tests, it missed measured formation enthalpies by 0.03 eV per atom and volumes by 1% on average. Its competing phases and elements may have used any of our builds. Put on one zero, their energies agreed within 0.13 meV per atom in nine of ten, but about one magnetic run in fifty ended in another state."}, "notes": ["A learned potential took the relaxation's first steps, and DFT finished it. No distortion of lower symmetry was looked for, except any that an order of spins or orbitals brings, so the crystal may be unstable against one.", "The hull is built from a list of measured and predicted phases of these elements, in the same method. Most of those were relaxed by a learned potential and then loosely by DFT, which in a few left the potential's cell as it was.", "The energies of the metals with a U, and of O₂, F₂ and Cl₂, each have a shift that is fitted to measured formation enthalpies.", "A label such as Sr1 counts that element's sites, in the structure's order.", "The formation energy is relative to fcc Sr (ferromagnetic in r²SCAN, unlike the real metal; the moments lower that metal by about 8 meV per Sr atom), Co's fitted energy, fcc Rh and O₂'s fitted energy.", "Our list of phases has no other structure of this formula, so none was compared.", "Its gap is called direct or indirect in the zone of the magnetic cell, which is twice as large as the crystal's primitive cell and folds its bands.", "The calculation leaves out spin–orbit coupling, which is strong on Rh, and can change or remove the moments, and with them the order and any gap.", "r²SCAN+U can choose the wrong magnetic order, or give one to a crystal that really has none.", "With a U, an order of the d orbitals can distort a crystal far more than it really does."], "caution": "Some of these results are doubtful; see the notes after them.", "structure": {"cell": {"a": 9.639, "b": 5.5, "c": 6.763, "beta": 90.83}, "sites": [["Sr", "2a", 0, 0, 0], ["Sr", "4c", 0.1657, 0.5013, 0.3299], ["Co", "4c", 0.1666, 0.5015, 0.8488], ["Rh", "2b", 0, 0.0045, 0.5], ["O", "2a", 0, 0.4865, 0], ["O", "4c", 0.0842, 0.7616, 0.6641], ["O", "4c", 0.088, 0.2583, 0.6585], ["O", "4c", 0.1587, 0.0027, 0.3333], ["O", "4c", 0.247, 0.2317, 0.0016]], "relaxed_in": "r²SCAN+U (U = 2.3 eV on Co)", "before_relaxation": {"source": "a calculated one from the Alexandria database", "space_group": "P-3m1", "cell": {"a": 5.552, "c": 6.788}, "sites": [["Sr", "1a", 0, 0, 0], ["Sr", "2d", "1/3", "2/3", 0.3292], ["Co", "2d", "1/3", "2/3", 0.8413], ["Rh", "1b", 0, 0, 0.5], ["O", "3e", 0.5, 0, 0], ["O", "6i", 0.1674, 0.8326, 0.6681]]}}, "values": {"formation_energy_eV_per_atom": -1.93, "energy_above_hull_meV_per_atom": 20, "band_gap_eV": 0.27, "gap_is_direct": false, "least_direct_gap_eV": 0.33, "density_g_per_cm3": 5.81, "volume_Å3_per_atom": 11.95, "magnetic_order": "antiferromagnetic", "kind_of_order_is_decided_in_this_method": false, "net_moment_μB_per_formula_unit": 0.0, "dimensions_of_bonding": 3, "is_polar": true, "nearest_neighbours_Å": {"Co–O": 1.82, "Rh–O": 1.91, "Sr–O": 2.68}, "neighbours": {"Sr1 and Sr2": "12 O at 2.68 to 2.85 Å [SrO₁₂ cuboctahedron]", "Co": "6 O at 1.82 to 2.10 Å [CoO₆ octahedron, uneven bonds, angles 86 to 97°]", "Rh": "6 O (4 at 1.91 and 2 at 1.95 Å) [RhO₆ octahedron]", "O1 and O5": "2 Co at 1.82 to 1.96 Å (175° apart) and 4 Sr at 2.68 to 2.85 Å", "O2, O3 and O4": "1 Rh at 1.91 to 1.95 Å, 1 Co at 2.00 to 2.10 Å (Rh–O–Co 173 to 180°) and 4 Sr at 2.71 to 2.85 Å"}, "shortest_distances_of_other_pairs_Å": {"Sr–Co": 3.25, "Sr–Rh": 3.38, "Co–Co": 3.77, "Sr–Sr": 3.87, "Co–Rh": 3.94}, "lowest_mixture_of_other_formulas": [{"formula": "Sr2CoRhO6", "space_group": "P-1", "share_of_atoms": 0.667, "formation_energy_eV_per_atom": -1.953, "structure_is_from": "our own calculations"}, {"formula": "Sr6Co5O15", "space_group": "R3", "share_of_atoms": 0.158, "formation_energy_eV_per_atom": -2.112, "structure_is_from": "the Materials Project"}, {"formula": "SrCo3O6", "space_group": "C2", "share_of_atoms": 0.121, "formation_energy_eV_per_atom": -1.619, "structure_is_by_analogy": true}, {"formula": "SrO2", "space_group": "C2/c", "share_of_atoms": 0.054, "formation_energy_eV_per_atom": -2.196, "structure_is_from": "OQMD"}], "energy_above_that_mixture_meV_per_atom": 20}, "notes_on_the_results": {"notes": ["The crystal's relaxation began in space group P-3m1 with 15 atoms in the primitive cell, and didn't keep that symmetry.", "Through its 12 O, Sr1 shares faces with 6 Sr, 6 Co and 2 Rh, and corners with 12 Sr. Through its 12 O, Sr2 shares faces with 6 Sr, 5 Co and 3 Rh, and corners with 12 Sr. Through its 6 O, Co shares faces with 8 Sr, and corners with 3 Co (Co–O–Co 175°) and 3 Rh. Through its 6 O, Rh shares faces with 8 Sr, and corners with 6 Co.", "The SrO₂ in the mixture lies 9 meV per atom below a measured form, which is in space group I4/mmm (COD 1010114).", "Occupations of the d shells' natural orbitals, out of 1 for each spin, with U = 2.3 eV on Co: Co, majority 1.00 × 2, 0.99, 0.98, 0.97 and minority 0.98, 0.40, 0.28, 0.18, 0.17.", "The electrons with a U may settle in several states, and this is the lowest that a search found in this cell. The orbitals with a U have less symmetry than the starting structure, and the atoms were free to follow.", "The crystal has moments on Rh, which has no U, and in our tests on such compounds so narrow a gap in r²SCAN+U was typically a seventh of HSE06's."]}, "run_times": {"relaxation_and_ground_state": ["The learned potential PET-OMat, first guess at the structure, which DFT may not use (15 atoms): 12 s on 4 vCPUs (AMD EPYC).", "r²SCAN+U single point, 14 runs: from 16 s to 1.9 min (both of those: 15 atoms, 72 k-points, spin-polarised) on 4 vCPUs (AMD EPYC), summing to 11 min.", "r²SCAN+U single point, 18 runs (spin-polarised): from 14 s to 66 s (both of those: 15 atoms, 120 k-points, light settings) on 16 vCPUs (AMD EPYC), summing to 11 min.", "r²SCAN+U search for the lowest filling of the orbitals, 5 runs (spin-polarised, light settings): from 52 s (30 atoms, 9 k-points) to 11 min (15 atoms, 18 k-points) on 4 vCPUs (AMD EPYC), summing to 23 min.", "r²SCAN+U relaxation, 11 runs (spin-polarised): from 43 s (15 atoms, 288 k-points, 5 steps) to 9.5 min (15 atoms, 240 k-points, 33 steps) on 16 vCPUs (AMD EPYC), summing to 29 min.", "r²SCAN+U single point, 2 runs (spin-polarised, light settings): 92 s (15 atoms, 120 k-points) and 3.8 min (30 atoms, 60 k-points) on 16 vCPUs (AMD EPYC).", "r²SCAN+U single point with band energies, 2 runs (30 atoms, 120 k-points, spin-polarised): 61 s (bands at 27 k-points) and 1.7 min (bands at 106 k-points) on 16 vCPUs.", "Together these used 15 vCPU-hours."]}}